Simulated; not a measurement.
{"series": "X• + H₂O → X–OH + H (X is the site's own atom), at the dangling bond that H106 leaves in a stack of SiO₂ on relaxed Si₀.₇₅Ge₀.₂₅(001), and in stacks of the same bonding, by the channel's share of Ge", "what_changes": "the channel's share of Ge", "about": "These values are gathered from the members' own records, and the series may have further members that aren't given here. A pair of members is compared in the methods that have both. The methods disagree on it if two put it in opposite orders, each by more than any stated margin, and it's otherwise too close to tell if one is within that margin. Signs are counted likewise. A percentage is null where the mean size is within the margin. Agreement between methods doesn't show that they're right.", "quantities": [{"quantity": "the barrier from the start, in eV", "methods_and_checks": [{"for": ["25%: a dangling bond on Ge, backed by two Si and one Ge, with Si₀.₇₅Ge₀.₂₅"], "about": "Plane-wave PAW DFT, with waves that fade out about a cutoff of 510 eV and end at 561, the one k-point (¼, ¼, ¼) and 0.01 eV of Gaussian smearing. A learned potential proposed each route, and r²SCAN and HSE06 each relaxed its ends and its elastic band, unless a member's note says otherwise. The other hybrids are single points on HSE06's path, and the other functionals on r²SCAN's. Each member has its own lowest route, so the partner atoms can differ, as well as what the series changes. A route has a start and an end. Each is this route's own local minimum, with the reactants or the products side by side, and their lowest form can lie well under it. A site alone was relaxed once from the clean stack's structure, with no search for lower forms. Against 10 measured activation energies of H₂'s reaction with dangling bonds and of the H's loss, with zero-point terms, HSE06 was 0.35 eV off on average (16% of their size). That missed our marks, but beat predicting no change between like cases. The others' mean misses were: HISS 0.36 eV (17%), r²SCAN 0.39 eV (18%). At the Si and Ge of a channel, its barriers counted from H₂ in the gas were on average 0.33 eV too low (21%), and its energies to free an H atom 0.48 eV too high (18%). Some of the measured barriers count from H₂ dissolved in the oxide, which could move that first error by 0.1 eV (6%) either way. Those are all in Si, SiGe, SiC or SiO₂, and no other material's, passivant's or step's energy was checked. On SiO₂ on relaxed Si₀.₇₅Ge₀.₂₅(001): The alloy's order has two planes of pure Si and two of half Ge in turn, which a trend with depth will follow."}, {"for": ["50%: a dangling bond on Ge, backed by two Si and one Ge, with Si₀.₅Ge₀.₅"], "about": "Plane-wave PAW DFT, with waves that fade out about a cutoff of 510 eV and end at 561, the one k-point (¼, ¼, ¼) and 0.01 eV of Gaussian smearing. A learned potential proposed each route, and r²SCAN and HSE06 each relaxed its ends and its elastic band, unless a member's note says otherwise. The other hybrids are single points on HSE06's path, and the other functionals on r²SCAN's. Each member has its own lowest route, so the partner atoms can differ, as well as what the series changes. A route has a start and an end. Each is this route's own local minimum, with the reactants or the products side by side, and their lowest form can lie well under it. A site alone was relaxed once from the clean stack's structure, with no search for lower forms. Against 10 measured activation energies of H₂'s reaction with dangling bonds and of the H's loss, with zero-point terms, HSE06 was 0.35 eV off on average (16% of their size). That missed our marks, but beat predicting no change between like cases. The others' mean misses were: HISS 0.36 eV (17%), r²SCAN 0.39 eV (18%). At the Si and Ge of a channel, its barriers counted from H₂ in the gas were on average 0.33 eV too low (21%), and its energies to free an H atom 0.48 eV too high (18%). Some of the measured barriers count from H₂ dissolved in the oxide, which could move that first error by 0.1 eV (6%) either way. Those are all in Si, SiGe, SiC or SiO₂, and no other material's, passivant's or step's energy was checked."}, {"for": ["75%: a dangling bond on Ge, backed by two Si and one Ge, with Si₀.₂₅Ge₀.₇₅"], "about": "Plane-wave PAW DFT, with waves that fade out about a cutoff of 510 eV and end at 561, the one k-point (¼, ¼, ¼) and 0.01 eV of Gaussian smearing. A learned potential proposed each route, and r²SCAN and HSE06 each relaxed its ends and its elastic band, unless a member's note says otherwise. The other hybrids are single points on HSE06's path, and the other functionals on r²SCAN's. Each member has its own lowest route, so the partner atoms can differ, as well as what the series changes. A route has a start and an end. Each is this route's own local minimum, with the reactants or the products side by side, and their lowest form can lie well under it. A site alone was relaxed once from the clean stack's structure, with no search for lower forms. Against 10 measured activation energies of H₂'s reaction with dangling bonds and of the H's loss, with zero-point terms, HSE06 was 0.35 eV off on average (16% of their size). That missed our marks, but beat predicting no change between like cases. The others' mean misses were: HISS 0.36 eV (17%), r²SCAN 0.39 eV (18%). At the Si and Ge of a channel, its barriers counted from H₂ in the gas were on average 0.33 eV too low (21%), and its energies to free an H atom 0.48 eV too high (18%). Some of the measured barriers count from H₂ dissolved in the oxide, which could move that first error by 0.1 eV (6%) either way. Those are all in Si, SiGe, SiC or SiO₂, and no other material's, passivant's or step's energy was checked. On SiO₂ on relaxed Si₀.₂₅Ge₀.₇₅(001): The alloy's order has two planes of pure Ge and two of half Ge in turn, which a trend with depth will follow."}], "members": [{"member": "25%: a dangling bond on Ge, backed by two Si and one Ge, with Si₀.₇₅Ge₀.₂₅", "note": "In HSE06 and r²SCAN the H that is given off ends bonded to Si97, and not as a free atom. In HSE06 the program warned that an end may lie above its minimum, which would make the barrier from it too low.", "HSE06": 0.9, "HISS": 0.97, "LC-ωPBE": 0.96, "r²SCAN": 0.8, "r²SCAN+rVV10": 0.81, "RPBE": 0.78}, {"member": "50%: a dangling bond on Ge, backed by two Si and one Ge, with Si₀.₅Ge₀.₅", "note": "In HSE06 and r²SCAN the H that is given off ends bonded to Si90, and not as a free atom. In r²SCAN another route's end, with the products placed otherwise, lies 0.32 eV under this one's, so the barrier from there is that much higher.", "HSE06": 1.04, "HISS": 1.23, "LC-ωPBE": 1.25, "r²SCAN": 0.94, "r²SCAN+rVV10": 0.92, "RPBE": 0.87}, {"member": "75%: a dangling bond on Ge, backed by two Si and one Ge, with Si₀.₂₅Ge₀.₇₅", "note": "In HSE06 and r²SCAN the H that is given off ends bonded to Si90, and not as a free atom. In r²SCAN another route's end, with the products placed otherwise, lies 0.09 eV under this one's, so the barrier from there is that much higher.", "HSE06": 1.1, "HISS": 1.28, "LC-ωPBE": 1.29, "r²SCAN": 0.99, "r²SCAN+rVV10": 0.98, "RPBE": 0.93}], "agreement": {"margin": 0.05, "all methods": {"on_each_member's_sign": {"agree": 3, "disagree": 0}, "on_each_pair's_order": {"agree": 2, "disagree": 0, "too_close_to_tell": 1}}, "HISS against HSE06": {"on_each_member's_sign": {"agree": 3, "disagree": 0}, "on_each_pair's_order": {"agree": 2, "disagree": 0, "too_close_to_tell": 1}, "mean_difference": 0.147, "mean_absolute_difference_as_percent_of_the_mean_size": 14.5, "mean_absolute_difference_in_changes_between_members_as_percent_of_their_mean_size": 60.0}, "LC-ωPBE against HSE06": {"on_each_member's_sign": {"agree": 3, "disagree": 0}, "on_each_pair's_order": {"agree": 2, "disagree": 0, "too_close_to_tell": 1}, "mean_difference": 0.153, "mean_absolute_difference_as_percent_of_the_mean_size": 15.1, "mean_absolute_difference_in_changes_between_members_as_percent_of_their_mean_size": 75.0}, "r²SCAN against HSE06": {"on_each_member's_sign": {"agree": 3, "disagree": 0}, "on_each_pair's_order": {"agree": 2, "disagree": 0, "too_close_to_tell": 1}, "mean_difference": -0.103, "mean_absolute_difference_as_percent_of_the_mean_size": 10.2, "mean_absolute_difference_in_changes_between_members_as_percent_of_their_mean_size": 5.0}, "r²SCAN+rVV10 against HSE06": {"on_each_member's_sign": {"agree": 3, "disagree": 0}, "on_each_pair's_order": {"agree": 3, "disagree": 0}, "mean_difference": -0.11, "mean_absolute_difference_as_percent_of_the_mean_size": 10.9, "mean_absolute_difference_in_changes_between_members_as_percent_of_their_mean_size": 15.0}, "RPBE against HSE06": {"on_each_member's_sign": {"agree": 3, "disagree": 0}, "on_each_pair's_order": {"agree": 3, "disagree": 0}, "mean_difference": -0.153, "mean_absolute_difference_as_percent_of_the_mean_size": 15.1, "mean_absolute_difference_in_changes_between_members_as_percent_of_their_mean_size": 25.0}}}, {"quantity": "the reverse barrier, in eV", "methods_and_checks": [{"for": ["25%: a dangling bond on Ge, backed by two Si and one Ge, with Si₀.₇₅Ge₀.₂₅"], "about": "Plane-wave PAW DFT, with waves that fade out about a cutoff of 510 eV and end at 561, the one k-point (¼, ¼, ¼) and 0.01 eV of Gaussian smearing. A learned potential proposed each route, and r²SCAN and HSE06 each relaxed its ends and its elastic band, unless a member's note says otherwise. The other hybrids are single points on HSE06's path, and the other functionals on r²SCAN's. Each member has its own lowest route, so the partner atoms can differ, as well as what the series changes. A route has a start and an end. Each is this route's own local minimum, with the reactants or the products side by side, and their lowest form can lie well under it. A site alone was relaxed once from the clean stack's structure, with no search for lower forms. Against 10 measured activation energies of H₂'s reaction with dangling bonds and of the H's loss, with zero-point terms, HSE06 was 0.35 eV off on average (16% of their size). That missed our marks, but beat predicting no change between like cases. The others' mean misses were: HISS 0.36 eV (17%), r²SCAN 0.39 eV (18%). At the Si and Ge of a channel, its barriers counted from H₂ in the gas were on average 0.33 eV too low (21%), and its energies to free an H atom 0.48 eV too high (18%). Some of the measured barriers count from H₂ dissolved in the oxide, which could move that first error by 0.1 eV (6%) either way. Those are all in Si, SiGe, SiC or SiO₂, and no other material's, passivant's or step's energy was checked. On SiO₂ on relaxed Si₀.₇₅Ge₀.₂₅(001): The alloy's order has two planes of pure Si and two of half Ge in turn, which a trend with depth will follow."}, {"for": ["50%: a dangling bond on Ge, backed by two Si and one Ge, with Si₀.₅Ge₀.₅"], "about": "Plane-wave PAW DFT, with waves that fade out about a cutoff of 510 eV and end at 561, the one k-point (¼, ¼, ¼) and 0.01 eV of Gaussian smearing. A learned potential proposed each route, and r²SCAN and HSE06 each relaxed its ends and its elastic band, unless a member's note says otherwise. The other hybrids are single points on HSE06's path, and the other functionals on r²SCAN's. Each member has its own lowest route, so the partner atoms can differ, as well as what the series changes. A route has a start and an end. Each is this route's own local minimum, with the reactants or the products side by side, and their lowest form can lie well under it. A site alone was relaxed once from the clean stack's structure, with no search for lower forms. Against 10 measured activation energies of H₂'s reaction with dangling bonds and of the H's loss, with zero-point terms, HSE06 was 0.35 eV off on average (16% of their size). That missed our marks, but beat predicting no change between like cases. The others' mean misses were: HISS 0.36 eV (17%), r²SCAN 0.39 eV (18%). At the Si and Ge of a channel, its barriers counted from H₂ in the gas were on average 0.33 eV too low (21%), and its energies to free an H atom 0.48 eV too high (18%). Some of the measured barriers count from H₂ dissolved in the oxide, which could move that first error by 0.1 eV (6%) either way. Those are all in Si, SiGe, SiC or SiO₂, and no other material's, passivant's or step's energy was checked."}, {"for": ["75%: a dangling bond on Ge, backed by two Si and one Ge, with Si₀.₂₅Ge₀.₇₅"], "about": "Plane-wave PAW DFT, with waves that fade out about a cutoff of 510 eV and end at 561, the one k-point (¼, ¼, ¼) and 0.01 eV of Gaussian smearing. A learned potential proposed each route, and r²SCAN and HSE06 each relaxed its ends and its elastic band, unless a member's note says otherwise. The other hybrids are single points on HSE06's path, and the other functionals on r²SCAN's. Each member has its own lowest route, so the partner atoms can differ, as well as what the series changes. A route has a start and an end. Each is this route's own local minimum, with the reactants or the products side by side, and their lowest form can lie well under it. A site alone was relaxed once from the clean stack's structure, with no search for lower forms. Against 10 measured activation energies of H₂'s reaction with dangling bonds and of the H's loss, with zero-point terms, HSE06 was 0.35 eV off on average (16% of their size). That missed our marks, but beat predicting no change between like cases. The others' mean misses were: HISS 0.36 eV (17%), r²SCAN 0.39 eV (18%). At the Si and Ge of a channel, its barriers counted from H₂ in the gas were on average 0.33 eV too low (21%), and its energies to free an H atom 0.48 eV too high (18%). Some of the measured barriers count from H₂ dissolved in the oxide, which could move that first error by 0.1 eV (6%) either way. Those are all in Si, SiGe, SiC or SiO₂, and no other material's, passivant's or step's energy was checked. On SiO₂ on relaxed Si₀.₂₅Ge₀.₇₅(001): The alloy's order has two planes of pure Ge and two of half Ge in turn, which a trend with depth will follow."}], "members": [{"member": "25%: a dangling bond on Ge, backed by two Si and one Ge, with Si₀.₇₅Ge₀.₂₅", "note": "In HSE06 and r²SCAN the H that is given off ends bonded to Si97, and not as a free atom. In HSE06 the program warned that an end may lie above its minimum, which would make the barrier from it too low.", "HSE06": 0.7, "HISS": 0.84, "LC-ωPBE": 0.87, "r²SCAN": 0.7, "r²SCAN+rVV10": 0.69, "RPBE": 0.59}, {"member": "50%: a dangling bond on Ge, backed by two Si and one Ge, with Si₀.₅Ge₀.₅", "note": "In HSE06 and r²SCAN the H that is given off ends bonded to Si90, and not as a free atom. In r²SCAN another route's end, with the products placed otherwise, lies 0.32 eV under this one's, so the barrier from there is that much higher.", "HSE06": 0.42, "HISS": 0.52, "LC-ωPBE": 0.56, "r²SCAN": 0.44, "r²SCAN+rVV10": 0.43, "RPBE": 0.36}, {"member": "75%: a dangling bond on Ge, backed by two Si and one Ge, with Si₀.₂₅Ge₀.₇₅", "note": "In HSE06 and r²SCAN the H that is given off ends bonded to Si90, and not as a free atom. In r²SCAN another route's end, with the products placed otherwise, lies 0.09 eV under this one's, so the barrier from there is that much higher.", "HSE06": 0.45, "HISS": 0.55, "LC-ωPBE": 0.59, "r²SCAN": 0.47, "r²SCAN+rVV10": 0.46, "RPBE": 0.39}], "agreement": {"margin": 0.05, "all methods": {"on_each_member's_sign": {"agree": 3, "disagree": 0}, "on_each_pair's_order": {"agree": 2, "disagree": 0, "too_close_to_tell": 1}}, "HISS against HSE06": {"on_each_member's_sign": {"agree": 3, "disagree": 0}, "on_each_pair's_order": {"agree": 2, "disagree": 0, "too_close_to_tell": 1}, "mean_difference": 0.113, "mean_absolute_difference_as_percent_of_the_mean_size": 21.7, "mean_absolute_difference_in_changes_between_members_as_percent_of_their_mean_size": 14.3}, "LC-ωPBE against HSE06": {"on_each_member's_sign": {"agree": 3, "disagree": 0}, "on_each_pair's_order": {"agree": 2, "disagree": 0, "too_close_to_tell": 1}, "mean_difference": 0.15, "mean_absolute_difference_as_percent_of_the_mean_size": 28.7, "mean_absolute_difference_in_changes_between_members_as_percent_of_their_mean_size": 10.7}, "r²SCAN against HSE06": {"on_each_member's_sign": {"agree": 3, "disagree": 0}, "on_each_pair's_order": {"agree": 2, "disagree": 0, "too_close_to_tell": 1}, "mean_difference": 0.0133, "mean_absolute_difference_as_percent_of_the_mean_size": 2.5, "mean_absolute_difference_in_changes_between_members_as_percent_of_their_mean_size": 7.1}, "r²SCAN+rVV10 against HSE06": {"on_each_member's_sign": {"agree": 3, "disagree": 0}, "on_each_pair's_order": {"agree": 2, "disagree": 0, "too_close_to_tell": 1}, "mean_difference": 0.00333, "mean_absolute_difference_as_percent_of_the_mean_size": 1.9, "mean_absolute_difference_in_changes_between_members_as_percent_of_their_mean_size": 7.1}, "RPBE against HSE06": {"on_each_member's_sign": {"agree": 3, "disagree": 0}, "on_each_pair's_order": {"agree": 2, "disagree": 0, "too_close_to_tell": 1}, "mean_difference": -0.0767, "mean_absolute_difference_as_percent_of_the_mean_size": 14.6, "mean_absolute_difference_in_changes_between_members_as_percent_of_their_mean_size": 17.9}}}, {"quantity": "the reaction energy, in eV", "methods_and_checks": [{"for": ["25%: a dangling bond on Ge, backed by two Si and one Ge, with Si₀.₇₅Ge₀.₂₅"], "about": "Plane-wave PAW DFT, with waves that fade out about a cutoff of 510 eV and end at 561, the one k-point (¼, ¼, ¼) and 0.01 eV of Gaussian smearing. A learned potential proposed each route, and r²SCAN and HSE06 each relaxed its ends and its elastic band, unless a member's note says otherwise. The other hybrids are single points on HSE06's path, and the other functionals on r²SCAN's. Each member has its own lowest route, so the partner atoms can differ, as well as what the series changes. A route has a start and an end. Each is this route's own local minimum, with the reactants or the products side by side, and their lowest form can lie well under it. A site alone was relaxed once from the clean stack's structure, with no search for lower forms. Against 10 measured activation energies of H₂'s reaction with dangling bonds and of the H's loss, with zero-point terms, HSE06 was 0.35 eV off on average (16% of their size). That missed our marks, but beat predicting no change between like cases. The others' mean misses were: HISS 0.36 eV (17%), r²SCAN 0.39 eV (18%). At the Si and Ge of a channel, its barriers counted from H₂ in the gas were on average 0.33 eV too low (21%), and its energies to free an H atom 0.48 eV too high (18%). Some of the measured barriers count from H₂ dissolved in the oxide, which could move that first error by 0.1 eV (6%) either way. Those are all in Si, SiGe, SiC or SiO₂, and no other material's, passivant's or step's energy was checked. On SiO₂ on relaxed Si₀.₇₅Ge₀.₂₅(001): The alloy's order has two planes of pure Si and two of half Ge in turn, which a trend with depth will follow."}, {"for": ["50%: a dangling bond on Ge, backed by two Si and one Ge, with Si₀.₅Ge₀.₅"], "about": "Plane-wave PAW DFT, with waves that fade out about a cutoff of 510 eV and end at 561, the one k-point (¼, ¼, ¼) and 0.01 eV of Gaussian smearing. A learned potential proposed each route, and r²SCAN and HSE06 each relaxed its ends and its elastic band, unless a member's note says otherwise. The other hybrids are single points on HSE06's path, and the other functionals on r²SCAN's. Each member has its own lowest route, so the partner atoms can differ, as well as what the series changes. A route has a start and an end. Each is this route's own local minimum, with the reactants or the products side by side, and their lowest form can lie well under it. A site alone was relaxed once from the clean stack's structure, with no search for lower forms. Against 10 measured activation energies of H₂'s reaction with dangling bonds and of the H's loss, with zero-point terms, HSE06 was 0.35 eV off on average (16% of their size). That missed our marks, but beat predicting no change between like cases. The others' mean misses were: HISS 0.36 eV (17%), r²SCAN 0.39 eV (18%). At the Si and Ge of a channel, its barriers counted from H₂ in the gas were on average 0.33 eV too low (21%), and its energies to free an H atom 0.48 eV too high (18%). Some of the measured barriers count from H₂ dissolved in the oxide, which could move that first error by 0.1 eV (6%) either way. Those are all in Si, SiGe, SiC or SiO₂, and no other material's, passivant's or step's energy was checked."}, {"for": ["75%: a dangling bond on Ge, backed by two Si and one Ge, with Si₀.₂₅Ge₀.₇₅"], "about": "Plane-wave PAW DFT, with waves that fade out about a cutoff of 510 eV and end at 561, the one k-point (¼, ¼, ¼) and 0.01 eV of Gaussian smearing. A learned potential proposed each route, and r²SCAN and HSE06 each relaxed its ends and its elastic band, unless a member's note says otherwise. The other hybrids are single points on HSE06's path, and the other functionals on r²SCAN's. Each member has its own lowest route, so the partner atoms can differ, as well as what the series changes. A route has a start and an end. Each is this route's own local minimum, with the reactants or the products side by side, and their lowest form can lie well under it. A site alone was relaxed once from the clean stack's structure, with no search for lower forms. Against 10 measured activation energies of H₂'s reaction with dangling bonds and of the H's loss, with zero-point terms, HSE06 was 0.35 eV off on average (16% of their size). That missed our marks, but beat predicting no change between like cases. The others' mean misses were: HISS 0.36 eV (17%), r²SCAN 0.39 eV (18%). At the Si and Ge of a channel, its barriers counted from H₂ in the gas were on average 0.33 eV too low (21%), and its energies to free an H atom 0.48 eV too high (18%). Some of the measured barriers count from H₂ dissolved in the oxide, which could move that first error by 0.1 eV (6%) either way. Those are all in Si, SiGe, SiC or SiO₂, and no other material's, passivant's or step's energy was checked. On SiO₂ on relaxed Si₀.₂₅Ge₀.₇₅(001): The alloy's order has two planes of pure Ge and two of half Ge in turn, which a trend with depth will follow."}], "members": [{"member": "25%: a dangling bond on Ge, backed by two Si and one Ge, with Si₀.₇₅Ge₀.₂₅", "note": "In HSE06 and r²SCAN the H that is given off ends bonded to Si97, and not as a free atom. In HSE06 the program warned that an end may lie above its minimum, which would make the barrier from it too low.", "HSE06": 0.2, "HISS": 0.13, "LC-ωPBE": 0.09, "r²SCAN": 0.1, "r²SCAN+rVV10": 0.13, "RPBE": 0.19}, {"member": "50%: a dangling bond on Ge, backed by two Si and one Ge, with Si₀.₅Ge₀.₅", "note": "In HSE06 and r²SCAN the H that is given off ends bonded to Si90, and not as a free atom. In r²SCAN another route's end, with the products placed otherwise, lies 0.32 eV under this one's, so the barrier from there is that much higher.", "HSE06": 0.62, "HISS": 0.71, "LC-ωPBE": 0.69, "r²SCAN": 0.49, "r²SCAN+rVV10": 0.49, "RPBE": 0.51}, {"member": "75%: a dangling bond on Ge, backed by two Si and one Ge, with Si₀.₂₅Ge₀.₇₅", "note": "In HSE06 and r²SCAN the H that is given off ends bonded to Si90, and not as a free atom. In r²SCAN another route's end, with the products placed otherwise, lies 0.09 eV under this one's, so the barrier from there is that much higher.", "HSE06": 0.65, "HISS": 0.74, "LC-ωPBE": 0.7, "r²SCAN": 0.52, "r²SCAN+rVV10": 0.51, "RPBE": 0.54}], "agreement": {"margin": 0.05, "all methods": {"on_each_member's_sign": {"agree": 3, "disagree": 0}, "on_each_pair's_order": {"agree": 2, "disagree": 0, "too_close_to_tell": 1}}, "HISS against HSE06": {"on_each_member's_sign": {"agree": 3, "disagree": 0}, "on_each_pair's_order": {"agree": 2, "disagree": 0, "too_close_to_tell": 1}, "mean_difference": 0.0367, "mean_absolute_difference_as_percent_of_the_mean_size": 17.0, "mean_absolute_difference_in_changes_between_members_as_percent_of_their_mean_size": 35.6}, "LC-ωPBE against HSE06": {"on_each_member's_sign": {"agree": 3, "disagree": 0}, "on_each_pair's_order": {"agree": 2, "disagree": 0, "too_close_to_tell": 1}, "mean_difference": 0.00333, "mean_absolute_difference_as_percent_of_the_mean_size": 15.6, "mean_absolute_difference_in_changes_between_members_as_percent_of_their_mean_size": 40.0}, "r²SCAN against HSE06": {"on_each_member's_sign": {"agree": 3, "disagree": 0}, "on_each_pair's_order": {"agree": 2, "disagree": 0, "too_close_to_tell": 1}, "mean_difference": -0.12, "mean_absolute_difference_as_percent_of_the_mean_size": 24.5, "mean_absolute_difference_in_changes_between_members_as_percent_of_their_mean_size": 6.7}, "r²SCAN+rVV10 against HSE06": {"on_each_member's_sign": {"agree": 3, "disagree": 0}, "on_each_pair's_order": {"agree": 2, "disagree": 0, "too_close_to_tell": 1}, "mean_difference": -0.113, "mean_absolute_difference_as_percent_of_the_mean_size": 23.1, "mean_absolute_difference_in_changes_between_members_as_percent_of_their_mean_size": 15.6}, "RPBE against HSE06": {"on_each_member's_sign": {"agree": 3, "disagree": 0}, "on_each_pair's_order": {"agree": 2, "disagree": 0, "too_close_to_tell": 1}, "mean_difference": -0.0767, "mean_absolute_difference_as_percent_of_the_mean_size": 15.6, "mean_absolute_difference_in_changes_between_members_as_percent_of_their_mean_size": 22.2}}}, {"quantity": "the top's height over the separated reactants, with the site neutral, any molecule in the gas and any carrier at the band edge of the material that each member names, in eV", "methods_and_checks": [{"for": ["25%: a dangling bond on Ge, backed by two Si and one Ge, with Si₀.₇₅Ge₀.₂₅"], "about": "Plane-wave PAW DFT, with waves that fade out about a cutoff of 510 eV and end at 561, the one k-point (¼, ¼, ¼) and 0.01 eV of Gaussian smearing. A learned potential proposed each route, and r²SCAN and HSE06 each relaxed its ends and its elastic band, unless a member's note says otherwise. The other hybrids are single points on HSE06's path, and the other functionals on r²SCAN's. Each member has its own lowest route, so the partner atoms can differ, as well as what the series changes. A route has a start and an end. Each is this route's own local minimum, with the reactants or the products side by side, and their lowest form can lie well under it. A site alone was relaxed once from the clean stack's structure, with no search for lower forms. Against 10 measured activation energies of H₂'s reaction with dangling bonds and of the H's loss, with zero-point terms, HSE06 was 0.35 eV off on average (16% of their size). That missed our marks, but beat predicting no change between like cases. The others' mean misses were: HISS 0.36 eV (17%), r²SCAN 0.39 eV (18%). At the Si and Ge of a channel, its barriers counted from H₂ in the gas were on average 0.33 eV too low (21%), and its energies to free an H atom 0.48 eV too high (18%). Some of the measured barriers count from H₂ dissolved in the oxide, which could move that first error by 0.1 eV (6%) either way. Those are all in Si, SiGe, SiC or SiO₂, and no other material's, passivant's or step's energy was checked. On SiO₂ on relaxed Si₀.₇₅Ge₀.₂₅(001): The alloy's order has two planes of pure Si and two of half Ge in turn, which a trend with depth will follow."}, {"for": ["50%: a dangling bond on Ge, backed by two Si and one Ge, with Si₀.₅Ge₀.₅"], "about": "Plane-wave PAW DFT, with waves that fade out about a cutoff of 510 eV and end at 561, the one k-point (¼, ¼, ¼) and 0.01 eV of Gaussian smearing. A learned potential proposed each route, and r²SCAN and HSE06 each relaxed its ends and its elastic band, unless a member's note says otherwise. The other hybrids are single points on HSE06's path, and the other functionals on r²SCAN's. Each member has its own lowest route, so the partner atoms can differ, as well as what the series changes. A route has a start and an end. Each is this route's own local minimum, with the reactants or the products side by side, and their lowest form can lie well under it. A site alone was relaxed once from the clean stack's structure, with no search for lower forms. Against 10 measured activation energies of H₂'s reaction with dangling bonds and of the H's loss, with zero-point terms, HSE06 was 0.35 eV off on average (16% of their size). That missed our marks, but beat predicting no change between like cases. The others' mean misses were: HISS 0.36 eV (17%), r²SCAN 0.39 eV (18%). At the Si and Ge of a channel, its barriers counted from H₂ in the gas were on average 0.33 eV too low (21%), and its energies to free an H atom 0.48 eV too high (18%). Some of the measured barriers count from H₂ dissolved in the oxide, which could move that first error by 0.1 eV (6%) either way. Those are all in Si, SiGe, SiC or SiO₂, and no other material's, passivant's or step's energy was checked."}, {"for": ["75%: a dangling bond on Ge, backed by two Si and one Ge, with Si₀.₂₅Ge₀.₇₅"], "about": "Plane-wave PAW DFT, with waves that fade out about a cutoff of 510 eV and end at 561, the one k-point (¼, ¼, ¼) and 0.01 eV of Gaussian smearing. A learned potential proposed each route, and r²SCAN and HSE06 each relaxed its ends and its elastic band, unless a member's note says otherwise. The other hybrids are single points on HSE06's path, and the other functionals on r²SCAN's. Each member has its own lowest route, so the partner atoms can differ, as well as what the series changes. A route has a start and an end. Each is this route's own local minimum, with the reactants or the products side by side, and their lowest form can lie well under it. A site alone was relaxed once from the clean stack's structure, with no search for lower forms. Against 10 measured activation energies of H₂'s reaction with dangling bonds and of the H's loss, with zero-point terms, HSE06 was 0.35 eV off on average (16% of their size). That missed our marks, but beat predicting no change between like cases. The others' mean misses were: HISS 0.36 eV (17%), r²SCAN 0.39 eV (18%). At the Si and Ge of a channel, its barriers counted from H₂ in the gas were on average 0.33 eV too low (21%), and its energies to free an H atom 0.48 eV too high (18%). Some of the measured barriers count from H₂ dissolved in the oxide, which could move that first error by 0.1 eV (6%) either way. Those are all in Si, SiGe, SiC or SiO₂, and no other material's, passivant's or step's energy was checked. On SiO₂ on relaxed Si₀.₂₅Ge₀.₇₅(001): The alloy's order has two planes of pure Ge and two of half Ge in turn, which a trend with depth will follow."}], "members": [{"member": "25%: a dangling bond on Ge, backed by two Si and one Ge, with Si₀.₇₅Ge₀.₂₅", "note": "In HSE06 and r²SCAN the H that is given off ends bonded to Si97, and not as a free atom. In HSE06 the program warned that an end may lie above its minimum, which would make the barrier from it too low.", "HSE06": 1.18, "HISS": 1.27, "LC-ωPBE": 1.32, "r²SCAN": 0.88, "r²SCAN+rVV10": 0.68, "RPBE": 1.41}, {"member": "50%: a dangling bond on Ge, backed by two Si and one Ge, with Si₀.₅Ge₀.₅", "note": "In HSE06 and r²SCAN the H that is given off ends bonded to Si90, and not as a free atom. In r²SCAN another route's end, with the products placed otherwise, lies 0.32 eV under this one's, so the barrier from there is that much higher.", "HSE06": 1.08, "HISS": 1.2, "LC-ωPBE": 1.27, "r²SCAN": 0.78, "r²SCAN+rVV10": 0.58, "RPBE": 1.29}, {"member": "75%: a dangling bond on Ge, backed by two Si and one Ge, with Si₀.₂₅Ge₀.₇₅", "note": "In HSE06 and r²SCAN the H that is given off ends bonded to Si90, and not as a free atom. In r²SCAN another route's end, with the products placed otherwise, lies 0.09 eV under this one's, so the barrier from there is that much higher.", "HSE06": 1.09, "HISS": 1.22, "LC-ωPBE": 1.28, "r²SCAN": 0.79, "r²SCAN+rVV10": 0.59, "RPBE": 1.28}], "agreement": {"margin": 0.05, "all methods": {"on_each_member's_sign": {"agree": 3, "disagree": 0}, "on_each_pair's_order": {"agree": 0, "disagree": 0, "too_close_to_tell": 3}}, "HISS against HSE06": {"on_each_member's_sign": {"agree": 3, "disagree": 0}, "on_each_pair's_order": {"agree": 1, "disagree": 0, "too_close_to_tell": 2}, "mean_difference": 0.113, "mean_absolute_difference_as_percent_of_the_mean_size": 10.1, "mean_absolute_difference_in_changes_between_members_as_percent_of_their_mean_size": 40.0}, "LC-ωPBE against HSE06": {"on_each_member's_sign": {"agree": 3, "disagree": 0}, "on_each_pair's_order": {"agree": 0, "disagree": 0, "too_close_to_tell": 3}, "mean_difference": 0.173, "mean_absolute_difference_as_percent_of_the_mean_size": 15.5, "mean_absolute_difference_in_changes_between_members_as_percent_of_their_mean_size": 50.0}, "r²SCAN against HSE06": {"on_each_member's_sign": {"agree": 3, "disagree": 0}, "on_each_pair's_order": {"agree": 2, "disagree": 0, "too_close_to_tell": 1}, "mean_difference": -0.3, "mean_absolute_difference_as_percent_of_the_mean_size": 26.9, "mean_absolute_difference_in_changes_between_members_as_percent_of_their_mean_size": 0.0}, "r²SCAN+rVV10 against HSE06": {"on_each_member's_sign": {"agree": 3, "disagree": 0}, "on_each_pair's_order": {"agree": 2, "disagree": 0, "too_close_to_tell": 1}, "mean_difference": -0.5, "mean_absolute_difference_as_percent_of_the_mean_size": 44.8, "mean_absolute_difference_in_changes_between_members_as_percent_of_their_mean_size": 0.0}, "RPBE against HSE06": {"on_each_member's_sign": {"agree": 3, "disagree": 0}, "on_each_pair's_order": {"agree": 2, "disagree": 0, "too_close_to_tell": 1}, "mean_difference": 0.21, "mean_absolute_difference_as_percent_of_the_mean_size": 18.8, "mean_absolute_difference_in_changes_between_members_as_percent_of_their_mean_size": 40.0}}}]}